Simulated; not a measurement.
{"formula": "MgHf4Co5", "space_group": "P4/mmm", "property": "magnetocrystalline anisotropy and orbital moments", "method": {"name": "r²SCAN with spin–orbit coupling, in the projected form, by second variation, summed by tetrahedra", "program": "dft", "known_error": "On 20 ferromagnetic metals in our tests, given their measured structures and orders, it had the measured easy direction for 16 and the anisotropy constant within a factor of two for 10, but another order can reverse its sign. r²SCAN has no unique form for spins that can tilt. On 60 random magnets with small cells, in the DFT code but with smearing, older PAW data and coarser k-meshes, the spin–orbit part in its multicollinear form, which we trust less, differed from the projected form's by a median of 21%, and had the other sign for 6. In the projected form, second variation came within 10% of self-consistent runs for 56 of the 58 of those that had both."}, "notes": ["With so heavy an element, second variation can be a third off a self-consistent result.", "The anisotropy is for 0 K, and includes the dipolar energy. We haven't tested the orbital moments against measurements.", "The remaining notes are on the crystal's structure and ground state.", "r²SCAN puts the magnetic metals Cr, Fe and Co too low in energy beside many of their compounds, so one that has been made can seem unstable, most of all where that element is among its competing phases.", "r²SCAN can give a metal moments that are too large, or that the real one lacks, and can choose the wrong order."], "caution": "The crystal's structure or ground state is in some doubt; see the notes after the results.", "values": {"anisotropy_constant_MJ_per_m3": 2.04, "anisotropy_energy_meV_per_magnetic_atom": 0.4, "easy_axis": "c", "direction_is_clear_of_the_k_point_error": true, "orbital_moments_μB": {"spins along c": {"Hf1": -0.018, "Hf2": -0.015, "Co1": 0.065, "Co2": 0.052, "Co3": 0.062}, "spins along a": {"Hf1": -0.016, "Hf2": -0.017, "Co1": 0.068, "Co2": 0.053, "Co3": 0.061}}}, "structure": {"cell": {"a": 3.164, "c": 15.585}, "sites": [["Mg", "1a", 0, 0, 0], ["Hf", "2g", 0, 0, 0.1938], ["Hf", "2g", 0, 0, 0.3979], ["Co", "1d", 0.5, 0.5, 0.5], ["Co", "2h", 0.5, 0.5, 0.1037], ["Co", "2h", 0.5, 0.5, 0.298]], "relaxed_in": "r²SCAN", "starting_structure": "a calculated one from the Alexandria database"}, "ground_state": {"method": "r²SCAN", "program": "dft", "energy_above_hull_meV_per_atom": 28, "magnetic_order": "antiferromagnetic", "kind_of_order_is_decided_in_this_method": false}, "notes_on_the_results": {"notes": ["In the calculated order, spins are parallel out to 3.16 Å, and opposed in all of the Co2–Co2 pairs at 3.23 Å and in none of the Co2–Co3 pairs at 4.38 Å. An element's sites are numbered as they come in the structure. The real crystal's pattern can be another.", "Spin–orbit coupling is added to the collinear state by second variation. In r²SCAN the spin moments within atomic spheres are Hf1 ±0.21, Hf2 ±0.20, Co1 ±1.45, Co2 ±1.24, Co3 ±1.37 μB.", "The easy axis is c. Spins at right angles to it, along a, cost 0.398 meV per magnetic atom more, so K = 2.04 MJ/m³, to within about 0.03 from the k-points and how they are summed.", "In meV per magnetic atom, the energy along a less that along c is made of +0.392 from spin–orbit coupling in second variation with smearing, +0.013 from removing the smearing and −0.008 from the dipolar fields between the atoms (without a sample's shape). Half the change in each element's spin–orbit energy is Mg −0.001, Hf +0.274, Co +0.006. That splits what two elements cause together equally between them, and would add up to the first part if second order were exact.", "Orbital moments are means over a site's atoms, projected on orthogonalised (Löwdin) atomic orbitals, in second variation, and positive where parallel to the atom's spin.", "The dipolar part is summed over the spin density of the run without spin–orbit coupling. It leaves out each atom's field on itself, taking an atom to be all the points that lie nearest to it.", "In its projected form, r²SCAN sees the spin density only along the direction that is being tested, so a tilt of the spins away from that direction has no exchange field.", "The finest k-mesh has 1,296 points. The directions' energies are summed on it by tetrahedra, which have no smearing but converge more slowly with the k-mesh. The density, the spin and orbital moments and the elements' shares have a Gaussian smearing of 0.1 eV. The PAW data and the cutoff, of 561 eV, are the defaults of the DFT code.", "The remaining notes are on the crystal's structure and ground state.", "The magnetic order is undecided, since the lowest states are too close to rank with confidence."]}, "run_times": {"this_property": ["r²SCAN single point (20 atoms, 162 k-points, spin-polarised): 57 s on 8 vCPUs (Intel Xeon).", "NumPy and SciPy, dipolar sum over the spin density: 6 s on 8 vCPUs (Intel Xeon).", "r²SCAN single point with force-theorem magnetic anisotropy, continued from the converged state, 2 runs (20 atoms, 162 k-points, spin-polarised): 2.6 min and 6.3 min (1,296-point k-mesh for the non-self-consistent bands) on 8 vCPUs (Intel Xeon).", "Together these used 80 vCPU-minutes."]}}